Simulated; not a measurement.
{"formula": "Ba5Re3O15Cl", "space_group": "P6_3cm", "property": "point defect", "of": {"defect": "Re vacancy"}, "method": {"name": "r²SCAN supercell at one k-point, searched from several starting structures in PBEsol, corrected for its size, and set against HSE06's band edges", "program": "VASP 6.6.1, with our DFT code for the band edges and the permittivity, and pydefect 0.10.1 for the correction"}, "notes": ["Charges from +1 to −7 were calculated, in a supercell of 96 atoms whose images lie 11.0 Å apart. There, at one mean-value k-point, away from Γ, VASP relaxed 37 defect structures with PBEsol, and then, with r²SCAN, the best at each charge that the defect held. A relaxation stops, often at its first step in the second functional, once it is predicted to gain under 4 meV more in the first or 8 meV in the second, and that gain is counted. One that runs out of steps may have up to 50 meV left. The size correction (after Kumagai and Oba) uses a static permittivity of 10.9 to 12.0 by axis.", "The band edges are HSE06's, by our DFT code, 4.1 eV apart. Aligned by the mean electrostatic potential, HSE06's valence-band top lies 0.75 eV below r²SCAN's, and its conduction-band bottom 0.34 eV above r²SCAN's, whose gap is 3.01 eV with the supercell's settings. These values leave out spin–orbit coupling, which narrows the ground state's gap by 0.03 eV. Unless it is said below, a deep level stays put while those edges move, so its depth changes by that edge's shift.", "Only the nearest neighbours are listed, so longer bonds may be left out.", "The remaining notes are on the crystal's structure and ground state.", "The gap in r²SCAN is typically 20 to 30% too narrow, by our tests."], "caution": "Some of these results are doubtful; see the notes after them.", "structure": {"cell": {"a": 10.963, "c": 7.811}, "sites": [["Ba", "4b", "1/3", "2/3", 0], ["Ba", "6c", 0.2632, 0, 0.2396], ["Re", "6c", 0.3916, 0, 0.7946], ["O", "6c", 0.2965, 0, 0.6165], ["O", "12d", 0.1304, 0.5527, 0.2551], ["O", "12d", 0.1316, 0.3897, 0.9353], ["Cl", "2a", 0, 0, 0.4565]], "relaxed_in": "r²SCAN", "starting_structure": "a calculated one from the Materials Project"}, "values": {"stable_charges": null, "transition_levels": null, "formation_energy_with_fermi_level_at_valence_band_top_eV": null, "formation_energy_with_fermi_level_in_mid_gap_eV": null}, "ground_state": {"method": "r²SCAN", "program": "our DFT code", "energy_above_hull_meV_per_atom": 0, "magnetic_order": "none"}, "notes_on_the_results": {"notes": ["The defect's levels aren't settled, since at a charge of −5 and −7 a run didn't finish or didn't settle.", "The study goes on without counting those runs of the defect, so none of the numbers below is settled. That leaves no calculated state at a charge of −5 and −7, though one there may be stable. It may lie far lower, so any formation energy below may be far too high, and any charge beyond those that were calculated is a guess. As the Fermi level rises through the gap, the defect's charge goes from +1 to 0, then −1, then −3. (+1/0) lies 2.39 eV above the valence-band top and 1.71 eV below the conduction-band bottom. (0/−1) lies 3.33 eV above the valence-band top and 0.77 eV below the conduction-band bottom. (−1/−3) lies 3.97 eV above the valence-band top and 0.13 eV below the conduction-band bottom. It takes more than one electron at once (negative U), and there the charge −2 lies 0.29 eV higher.", "At a charge of −3, one O atom nearby moves 1.9 Å, into the empty site, and then has 2 O at 1.47 Å. At a charge of −1, one O atom nearby moves 1.7 Å, into the empty site, and then has 2 O at 1.46 Å, and 5 atoms have between them formed 3 O–O bonds of 1.45 to 1.49 Å. At a charge of 0, with one unpaired electron and 84% of the atoms' spin on three O, one O atom nearby moves 1.8 Å, into the empty site, and then has 2 O at 1.44 Å, while one other O atom moves 1.4 Å, and 5 atoms have between them formed 3 O–O bonds of 1.41 to 1.44 Å. At a charge of +1, one O atom nearby moves 1.7 Å, into the empty site, and then has 2 O at 1.35 to 1.41 Å, while one other O atom moves 1.3 Å, and 5 atoms have between them formed 3 O–O bonds of 1.34 to 1.41 Å.", "Formation energy, not settled: 3.62 eV with the Fermi level in mid-gap (1.57 eV at the valence-band top and 2.93 eV at the conduction-band bottom), under the conditions of growth that favour the defect most, with a chemical potential, counted from the element at 0 K, of −6.75 eV for Re, in equilibrium with O₂ gas at 1000 K and 1 bar, solid Ba₁₆Re₆O₃₇ from the Materials Project and solid Ba₄OCl₆ from the Materials Project. Under the conditions that favour it least, it costs 6.75 eV more.", "At a charge of 0 the defect can capture a hole from the valence-band top, which frees 2.39 eV. Its luminescence isn't settled, since its levels aren't, so these numbers are only for information. The atoms then move, by 5.2 amu^½ Å in mass-weighted distance, and give 1.30 eV to phonons, so the emission peaks at 1.08 eV. Of that relaxation, 0.25 eV is the correction for the cell's size, mostly for the ions' polarisation beyond it. The motion and its forces are only those within the cell. By the forces that set off that motion, the phonons' mean energy is 62 meV, and so the Huang–Rhys factor is 21. That makes the band 0.67 eV wide at half its height in the cold, and 0.73 eV at 300 K. The two states' parabolas cross 0.22 eV up, which is the classical barrier to capture without light. Any error in HSE06's gap passes into these energies.", "At a charge of +1, −1, −3, −5 and −7 at least one starting structure didn't settle, or rearranged the whole cell, and is left out. At a charge of −5 or above, the vacancy's holes can bond the anions around it in many ways. So further starting structures brought those anions together, or moved one towards the empty site. The most promising new structures, if any, were also relaxed in r²SCAN, and count where it finds them clearly lower. A still lower one isn't ruled out. That near the conduction-band bottom, and at so high a charge, (−1/−3) may not lie in the gap at all, given the error of the correction for the cell's size."], "on_the_method": {"known_error": "This sort of defect wasn't checked systematically, but donors' levels deeper than 0.1 eV were 0.4 eV from measured ones on average, and anion vacancies' 0.6 eV; formation energies were 0.5 eV off for Schottky and Frenkel pairs, nearly all in halides, and a like calculation of neutral oxygen vacancies was 0.8 eV off."}}, "run_times": {"this_property": ["Our DFT code, r²SCAN single point (48 atoms, 3×3×3 k-mesh): 29 s on 4 vCPUs (AMD EPYC 9R45).", "Our DFT code, HSE06 single point with band energies (48 atoms, 12 k-points, bands at 1 k-point): 3.5 min on 32 vCPUs (Intel Xeon).", "Our DFT code, r²SCAN single point with band energies (48 atoms, 36 k-points, bands at 4 k-points): 27 s on 16 vCPUs (Intel Xeon).", "Our DFT code, r²SCAN DFPT Γ-point phonons, permittivity and Born charges with their ground state (48 atoms, 3×3×3 k-mesh, further k-points of its own for the field's response): 11 s on one H100 GPU.", "pydefect, finite-size charge corrections, 23 runs: 2 to 4 s each on 4 vCPUs, summing to 58 s.", "Its runs, timed or not, include those on the perfect crystal, and any on an element, but not those behind its hull of competing phases."]}}